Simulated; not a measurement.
{"formula": "NiSiSe", "space_group": "Pca2_1", "property": "effective masses", "method": {"name": "r²SCAN without spin–orbit coupling or phonons, as the bare bands' conductivity masses, averaged over each edge's carriers at 300 K", "program": "The DFT code and BoltzTraP2 26.3.1", "known_error": "We have no test on the edges of a gap that may lie between d levels, whose masses depend strongly on the functional."}, "notes": ["A carrier's mass is the harmonic mean over directions.", "The distance to the next band is the least at one k-point, among the states within 0.1 eV of the edge.", "Coordinates of k are in the reciprocal axes of the conventional cell."], "caution": "The crystal's structure or ground state is in some doubt; see the notes after the results.", "structure": {"cell": {"a": 5.68, "b": 5.756, "c": 5.645}, "sites": [["Ni", "4a", 0.0101, 0.2406, 0], ["Si", "4a", 0.1196, 0.1195, 0.3787], ["Se", "4a", 0.1201, 0.6357, 0.1155]], "relaxed_in": "r²SCAN", "starting_structure": "a calculated one from the Alexandria database"}, "values": {"electron_mass_mₑ": 0.81, "electron_masses_by_direction_mₑ": {"along c": 0.65, "along a": 0.73, "along b": 1.3}, "electron_density_of_states_mass_mₑ": 1.2, "effective_density_of_conduction_states_at_300_K_per_cm3": 3.2e+19, "conduction_bottom_at": "near k = (0, 0.1, 0)", "distance_to_the_next_conduction_band_eV": 0.12, "hole_mass_mₑ": 0.36, "hole_masses_by_direction_mₑ": {"along b": 0.26, "along a": 0.38, "along c": 0.59}, "hole_density_of_states_mass_mₑ": 1.0, "effective_density_of_valence_states_at_300_K_per_cm3": 2.7e+19, "valence_top_at": "near k = (0.34, 0.34, 0)", "distance_to_the_next_valence_band_eV": 0.38}, "ground_state": {"method": "r²SCAN", "program": "dft", "energy_above_hull_meV_per_atom": 202, "magnetic_order": "none"}, "notes_on_the_results": {"notes": ["The remaining notes are on the crystal's structure and ground state.", "In r²SCAN, a gap as narrow as this crystal's is often half the real one, or less."]}, "run_times": {"this_property": ["r²SCAN single point with band energies, 2 runs (12 atoms, 128 k-points): 23 s (bands at 2 k-points) and 41 s (bands at 54 k-points) on 4 vCPUs (Intel Xeon).", "r²SCAN single point with band energies, 5 runs (12 atoms, 128 k-points): from 14 s (bands at 262 k-points) to 39 s (bands at 254 k-points) on 16 vCPUs, summing to 1.9 min.", "BoltzTraP2, band interpolation and Boltzmann transport (12 atoms, 4 bands, 807 irreducible k-points): 25 s on 4 vCPUs (AMD EPYC).", "Together these used 36 vCPU-minutes."]}}